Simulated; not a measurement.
{"formula": "PaRu2Au", "space_group": "P4/mmm", "property": "plasma frequency and Fermi velocity", "method": {"name": "r²SCAN", "program": "The DFT code and BoltzTraP2 26.3.1", "known_error": "In our tests on 28 metals, its plasma frequencies missed the measured ones by 13% in the median and were mostly too high, most of all in the magnets Fe and FeSn, at 1.7 and 2.6 times the measured."}, "notes": ["BoltzTraP2 interpolated the bands from 648 irreducible k-points. The sums over the Fermi surface are at 300 K, without spin–orbit coupling. The plasma frequency is Drude's, unscreened. All electrons are taken to have one mean free path λ, which isn't calculated. Correlations that make electrons heavier are left out.", "In reality an actinide's 5f bands are much changed by spin–orbit coupling and by correlation, which are left out, so these figures are only a rough guide wherever those bands reach the Fermi level.", "These are the figures of the magnetic order that is given, and can change much with that order.", "The remaining notes are on the crystal's structure and ground state.", "Few compounds of Pa have been made, so a missing competing phase is likelier than usual.", "DFT can miss strong correlation in the 5f bands of protactinium, so the real states at the Fermi level may be quite different.", "The magnetic orders were compared without spin–orbit coupling, which is strong on Ru, and can change which is lowest."], "caution": "The crystal's structure or ground state is in some doubt; see the notes after the results.", "values": {"plasma_frequency_eV": 5.49, "rms_fermi_velocity_1e5_m_per_s": 5.21, "resistivity_times_mean_free_path_1e-16_ohm_m2": 9.35, "lowest_plasma_frequency_eV": 4.85, "highest_plasma_frequency_eV": 5.78, "resistivity_times_mean_free_path_along_best_axis_1e-16_ohm_m2": 8.19, "resistivity_times_mean_free_path_along_worst_axis_1e-16_ohm_m2": 13.1, "spin_polarisation_of_current_percent": -13}, "structure": {"cell": {"a": 4.245, "c": 3.802}, "sites": [["Pa", "1a", 0, 0, 0], ["Ru", "2e", 0, 0.5, 0.5], ["Au", "1c", 0.5, 0.5, 0]], "relaxed_in": "r²SCAN", "starting_structure": "a calculated one from the Open Quantum Materials Database"}, "ground_state": {"method": "r²SCAN", "program": "dft", "energy_above_hull_meV_per_atom": 0, "magnetic_order": "ferromagnetic"}, "notes_on_the_results": {"notes": ["The plasma frequency is 5.78 eV in the ab plane and 4.85 along c, with a root mean square of 5.49.", "The resistivity times λ is 8.19 × 10⁻¹⁶ Ω m² in the ab plane and 13.1 along c, with a harmonic mean of 9.35.", "The mean plasma frequency is 3.63 eV for the majority spin and 4.12 eV for the minority spin, which add in squares. In these sums the two spins have 0.44 and 0.29 states per eV and atom, with root-mean-square velocities of 4.44 and 6.19 × 10⁵ m/s. With one relaxation time, the current's spin polarisation is 13%, in favour of the minority spin.", "The remaining notes are on the crystal's structure and ground state.", "DFT often gives a metal weak moments that the real one lacks, so this one's may not be real."]}, "run_times": {"this_property": ["r²SCAN single point with band energies, 5 runs (4 atoms, 2,904 k-points, spin-polarised): from 14 s (bands at 648 k-points) to 59 s (bands at 320 k-points) on 16 vCPUs (Intel Xeon), summing to 2.2 min.", "BoltzTraP2, band interpolation and Boltzmann transport, 3 runs (4 atoms, 10 bands): from 13 s (115 irreducible k-points) to 15 s (648 irreducible k-points) on 4 vCPUs (AMD EPYC), summing to 42 s.", "Together these used 38 vCPU-minutes."]}}